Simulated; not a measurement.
{"series": "Crystals of M(iPr-amd)2Cl2 (iPr-amd is CC(C)N=C(C)[N-]C(C)C)", "what_changes": "the metal M, or the crystal's form", "about": "These values are gathered from the members' own records, and the series may have further members that aren't given here. A pair of members is compared in the methods that have both. The methods disagree on it if two put it in opposite orders, each by more than any stated margin, and it's otherwise too close to tell if one is within that margin. Signs are counted likewise. A percentage is null where the mean size is within the margin. Agreement between methods doesn't show that they're right.", "quantities": [{"quantity": "the static energy of sublimation, in kJ/mol", "methods_and_checks": ["Plane-wave PAW DFT in VASP 6.6.1, at 520 eV, without spin–orbit coupling. rev-vdW-DF2 relaxed the crystal, with its cell and in its starting symmetry unless a mode at Γ proved clearly unstable, and the free molecule. r²SCAN-D4, r²SCAN+rVV10 and, in all but the dearest crystals, PBE0-D4 are single points on those structures. The compound is taken to stay this crystal and to evaporate whole: melting, other crystal forms, the loss of a ligand and decomposition weren't calculated, so a value doesn't show that it can be sublimed. In a check against measurements, rev-vdW-DF2 met our marks for enthalpies and temperatures, but missed our mark for changes between like compounds. They're mostly halides, carbonyls, cyclopentadienyls and β-diketonates, with no amide or alkoxide. Some vibrations, single points and gases' shapes were redone after its first scores. On 69 measured crystals the enthalpy's mean error was 13% in rev-vdW-DF2, 13% in r²SCAN-D4, 19% in r²SCAN+rVV10 and 11% in PBE0-D4, with biases of +8%, +3%, +17% and +3%. Part of that is the measurements', as two of one compound differ by 13% on average, in the 39 that have several. In rev-vdW-DF2 the change between 92 like pairs was off by 14 kJ/mol (81% of its mean size), with the right sign in 40 of the 53 changes of 10 kJ/mol or more. On 29, the kelvins at which a measured pressure is reached were off by 8%, 12%, 8% and 12%, in that order of methods, and the pressures by a mean 1.0, 1.6, 1.0 and 1.7 powers of ten. For the 16 metal-organics, hypothetical packings included, log10 of the calculated pressure over the measured one averaged +1.2, +1.9, +0.1 and +2.4, and 9 M(acac)3's entropies of sublimation were 12 to 20% too high, which r²SCAN+rVV10's high enthalpies offset. Hypothetical packings were off by 24% in 25 enthalpies and 15% in 6 temperatures, in rev-vdW-DF2. The worst temperature, ZrBr4's, was off by -44%."], "members": [{"member": "Ti(iPr-amd)2Cl2 in P2_1/c, hypothetical, packed as its analogue in COD 4081121", "note": "The crystal wasn't fully relaxed, and has a force of 0.08 eV/Å.", "rev-vdW-DF2": 137.0, "r²SCAN-D4": 118.4, "r²SCAN+rVV10": 140.7, "PBE0-D4": 112.0}, {"member": "Zr(iPr-amd)2Cl2 in P2_1/c, COD 4081121", "rev-vdW-DF2": 139.7, "r²SCAN-D4": 120.3, "r²SCAN+rVV10": 143.6, "PBE0-D4": 115.1}, {"member": "Hf(iPr-amd)2Cl2 in P2_1/c, hypothetical, packed as its analogue in COD 4081121", "rev-vdW-DF2": 140.1, "r²SCAN-D4": 120.1, "r²SCAN+rVV10": 144.0, "PBE0-D4": 115.1}], "agreement": {"margin": 2.0, "all methods": {"on_each_member's_sign": {"agree": 3, "disagree": 0}, "on_each_pair's_order": {"agree": 0, "disagree": 0, "too_close_to_tell": 3}}, "r²SCAN-D4 against rev-vdW-DF2": {"on_each_member's_sign": {"agree": 3, "disagree": 0}, "on_each_pair's_order": {"agree": 0, "disagree": 0, "too_close_to_tell": 3}, "mean_difference": -19.3, "mean_absolute_difference_as_percent_of_the_mean_size": 13.9, "mean_absolute_difference_in_changes_between_members_as_percent_of_their_mean_size": 45.2}, "r²SCAN+rVV10 against rev-vdW-DF2": {"on_each_member's_sign": {"agree": 3, "disagree": 0}, "on_each_pair's_order": {"agree": 2, "disagree": 0, "too_close_to_tell": 1}, "mean_difference": 3.83, "mean_absolute_difference_as_percent_of_the_mean_size": 2.8, "mean_absolute_difference_in_changes_between_members_as_percent_of_their_mean_size": 6.5}, "PBE0-D4 against rev-vdW-DF2": {"on_each_member's_sign": {"agree": 3, "disagree": 0}, "on_each_pair's_order": {"agree": 2, "disagree": 0, "too_close_to_tell": 1}, "mean_difference": -24.9, "mean_absolute_difference_as_percent_of_the_mean_size": 17.9, "mean_absolute_difference_in_changes_between_members_as_percent_of_their_mean_size": 12.9}}}]}